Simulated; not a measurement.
{"formula": "SiS2", "space_group": "P2_1/c", "property": "electronic permittivity and Born charges", "method": {"name": "HSE06 perturbation theory, with the ions held, on the structure from r²SCAN+rVV10", "program": "dft", "known_error": "In our tests of HSE06 on 19 crystals without moments, the electronic permittivity was typically 2% from the measured one, and at worst 35% too low."}, "notes": ["The indices and the reflectance, at normal incidence, hold well below the gap and above the vibrations, and the polarisability is by Clausius and Mossotti's relation. A single permittivity is a mean over directions, and the single index and the reflectance follow from the mean electronic permittivity. The principal indices are listed lowest first, and the birefringence is their spread.", "Tensors have x along a and y in the plane of a and b, and a Born tensor is that of the atom at its site's listed position, with a row for each direction of the field. An element's sites are numbered in the structure's order.", "The structure's stability wasn't tested in HSE06.", "The remaining notes are on the crystal's structure and ground state.", "The gap in r²SCAN+rVV10 is typically 20 to 30% too narrow, by our tests."], "values": {"electronic_permittivity": 4.24, "refractive_index": 2.06, "principal_refractive_indices": [1.908, 2.1, 2.163], "birefringence": 0.255, "reflectance_below_the_gap": 0.12, "electronic_polarisability_Å3_per_formula_unit": 8.52, "electronic_permittivity_tensor": [[3.65, 0, -0.07], [0, 4.41, 0], [-0.07, 0, 4.67]], "born_charges_e": [{"site": "Si", "mean": 2.49, "tensor": [[1.56, 0.61, -0.09], [0.81, 2.92, 0.8], [-0.08, -0.46, 2.98]]}, {"site": "S1", "mean": -1.11, "tensor": [[-0.96, 0.19, -0.16], [0.31, -1.51, 0.47], [-0.19, 0.14, -0.88]]}, {"site": "S2", "mean": -1.37, "tensor": [[-0.6, 0.3, 0.25], [0.29, -1.41, -0.58], [0.26, -0.59, -2.1]]}]}, "structure": {"cell": {"a": 6.191, "b": 7.816, "c": 5.843, "beta": 103.74}, "sites": [["Si", "4e", 0.1223, 0.1352, 0.117], ["S", "4e", 0.2287, 0.6064, 0.5114], ["S", "4e", 0.252, 0.1412, 0.4902]], "relaxed_in": "r²SCAN+rVV10", "starting_structure": "a calculated one from the Materials Project"}, "ground_state": {"method": "r²SCAN+rVV10", "program": "dft", "energy_above_hull_meV_per_atom": 0, "magnetic_order": "none"}, "notes_on_the_results": {"notes": ["The field's k-mesh was a little too coarse. So the response is corrected by two thirds of the change that r²SCAN shows from that mesh to a converged one, since HSE06's electronic permittivity changed by about that share in our tests. Uncorrected, its mean is 4.23.", "Light that passes straight through the layers has indices of 2.100 and 2.154, which differ by 0.054."]}, "run_times": {"this_property": ["HSE06 single point (12 atoms, 8 k-points): 11 s on 16 vCPUs (AMD EPYC).", "HSE06 DFPT permittivity and Born charges with their ground state, 2 runs (12 atoms): 4.4 min (8 k-points) and 25 min (45 k-points) on 16 vCPUs (AMD EPYC).", "r²SCAN DFPT permittivity and Born charges with their ground state, 2 runs (12 atoms): 62 s (45 k-points) and 77 s (36 k-points, 144-point k-mesh for the field's response in a reduced basis) on 16 vCPUs.", "Together these used 8.6 vCPU-hours."]}}